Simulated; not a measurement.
{"formula": "Tl2ScNpSe4", "space_group": "P2/m", "property": "relaxed structure and formation energy", "method": {"name": "r²SCAN+rVV10", "program": "dft", "known_error": "On compounds of Pa to Cm in our tests, with or without rVV10, it missed over 50 measured formation enthalpies by 0.07 to 0.08 eV per atom and 147 volumes by 2.2% on average."}, "notes": ["A learned potential took the relaxation's first steps, and DFT finished it. No distortion of lower symmetry was looked for, except any that an order of spins or orbitals brings, so the crystal may be unstable against one.", "The values with spin–orbit coupling rest on a further run, with no atom moved and the spins started along c. All the others leave it out. With Pa to Cm we haven't tested the coupling's effect on the formation energy against measurement, and it can differ much between functionals and between programs.", "The hull is built from a list of measured and predicted phases of these elements, in the same method. Most of those were relaxed by a learned potential and then loosely by DFT, which in a few left the potential's cell as it was.", "In our tests the cohesive energies of 22 transition metals missed by 0.4 eV per atom on average, and a compound carries its elements' errors in proportion.", "In our tests the cohesive energies of Th to Cm missed by up to 1 eV per atom.", "Without spin–orbit coupling, which lowers free atoms of Tl, Pb, Bi and Po, the cohesive energy is too high.", "A label such as Tl1 counts that element's sites, in the structure's order.", "The formation energy is relative to hcp Tl, hcp Sc (ferromagnetic in r²SCAN+rVV10, unlike the real metal; the moments lower that metal by about 40 meV per Sc atom), α-Np and trigonal Se.", "Our list of phases has no other structure of this formula, so none was compared.", "A partly filled 5f shell has several states in r²SCAN, and a calculation can end in one that is up to 0.1 eV per atom above the lowest, with another gap and another ranking of the magnetic orders.", "The moments on neptunium are the spins alone, without the orbital moment, which opposes the spin and is usually as large or larger. The real moments on neptunium, and their order, may be quite different, or they may vanish.", "Neptunium has no stable isotope, so this crystal is radioactive.", "With spin–orbit coupling a gap in r²SCAN+rVV10 is usually too narrow, so it needn't be nearer the real one than the gap without.", "r²SCAN+rVV10 can choose the wrong magnetic order, or give one to a crystal that really has none."], "caution": "Some of these results are doubtful; see the notes after them.", "structure": {"cell": {"a": 7.099, "b": 4.092, "c": 8.027, "beta": 106.97}, "sites": [["Tl", "1a", 0, 0, 0], ["Tl", "1e", 0.5, 0.5, 0], ["Sc", "1f", 0, 0.5, 0.5], ["Np", "1g", 0.5, 0, 0.5], ["Se", "2m", 0.2172, 0, 0.6994], ["Se", "2n", 0.2475, 0.5, 0.293]], "relaxed_in": "r²SCAN+rVV10", "before_relaxation": {"source": "a calculated one from the Alexandria database", "space_group": "P2/m", "cell": {"a": 7.101, "b": 4.103, "c": 8.106, "beta": 106.91}, "sites": [["Tl", "1a", 0, 0, 0], ["Tl", "1e", 0.5, 0.5, 0], ["Sc", "1f", 0, 0.5, 0.5], ["Np", "1g", 0.5, 0, 0.5], ["Se", "2m", 0.2194, 0, 0.6965], ["Se", "2n", 0.2537, 0.5, 0.2982]]}}, "values": {"formation_energy_eV_per_atom": -1.392, "energy_above_hull_meV_per_atom": 20, "cohesive_energy_eV_per_atom": 4.47, "band_gap_eV": 0.56, "gap_is_direct": false, "least_direct_gap_eV": 0.68, "density_g_per_cm3": 7.5, "volume_Å3_per_atom": 27.88, "magnetic_order": "antiferromagnetic", "kind_of_order_is_decided_in_this_method": false, "net_moment_μB_per_formula_unit": 0.0, "formation_energy_with_spin_orbit_eV_per_atom": -1.332, "band_gap_with_spin_orbit_eV": 0.38, "dimensions_of_bonding": 3, "is_polar": false, "nearest_neighbours_Å": {"Sc–Se": 2.75, "Np–Se": 2.9, "Tl–Se": 3.22}, "neighbours": {"Tl1": "6 Se at 3.22 Å [TlSe₆ octahedron, angles 74 to 106°]", "Tl2": "6 Se at 3.35 Å [TlSe₆ octahedron, angles 75 to 105°]", "Sc": "6 Se (2 at 2.75 and 4 at 2.77 Å) [ScSe₆ octahedron, angles 85 to 95°]", "Np": "6 Se (4 at 2.90 and 2 at 2.91 Å) [NpSe₆ octahedron, angles 85 to 95°]", "Se1": "2 Sc at 2.77 Å, 1 Np at 2.91 Å and 3 Tl (1 at 3.22 and 2 at 3.35 Å)", "Se2": "1 Sc at 2.75 Å, 2 Np at 2.90 Å and 3 Tl (2 at 3.22 and 1 at 3.35 Å)"}, "lowest_mixture_of_other_formulas": [{"formula": "TlNpSe2", "space_group": "R-3m", "share_of_atoms": 0.5, "formation_energy_eV_per_atom": -1.367, "structure_is_from": "OQMD"}, {"formula": "TlScSe2", "space_group": "R-3m", "share_of_atoms": 0.5, "formation_energy_eV_per_atom": -1.457, "structure_is_from": "the Materials Project"}], "energy_above_that_mixture_meV_per_atom": 20}, "notes_on_the_results": {"notes": ["Through its 6 Se, Tl1 shares edges with 6 Tl, 4 Sc and 2 Np, and corners with 6 Np. Through its 6 Se, Tl2 shares edges with 6 Tl, 2 Sc and 4 Np, and corners with 6 Sc. Through its 6 Se, Sc shares edges with 6 Tl, 2 Sc and 4 Np, and corners with 6 Tl. Through its 6 Se, Np shares edges with 6 Tl, 4 Sc and 2 Np, and corners with 6 Tl.", "The magnetic order is undecided, since the lowest states are too close to rank with confidence.", "The gap depends on the order: in r²SCAN+rVV10 and on the same k-points, another state, with a net moment of 4.0 μB per formula unit, has a gap that is 0.06 eV narrower.", "Its gap is called direct or indirect in the zone of the magnetic cell, which is twice as large as the crystal's primitive cell and folds its bands. r²SCAN puts the filled 5f levels of neptunium too high and the empty ones too low, so the real gap may be much wider than r²SCAN's.", "Spin–orbit coupling changes the gap by at most a third, and on average narrows the direct gaps by under a third of the least one, so the bands are taken not to be inverted by it.", "A run with spin–orbit coupling can settle in several states, so it was started both afresh and from the saved density of a run without the coupling. The start from the density gives the values with the coupling, since it ended 149 meV per Np atom below the fresh start, which had no gap, or one under 0.05 eV. These starts can't rule out a still lower state. Each run that read the density was on the DFT code, and its time includes a repeat of the run that saved it."]}, "run_times": {"relaxation_and_ground_state": ["The learned potential PET-OMat, first guess at the structure, which DFT may not use (8 atoms): 7 s on 4 vCPUs (AMD EPYC).", "r²SCAN+rVV10 single point, 6 runs (8 atoms, spin-polarised): from 54 s (96 k-points, light settings) to 7.9 min (48 k-points) on 4 vCPUs (Intel Xeon), summing to 13 min.", "r²SCAN+rVV10 single point, 11 runs (spin-polarised): from 24 s (16 atoms, 48 k-points, light settings) to 3.8 min (32 atoms, 24 k-points, light settings) on 16 vCPUs (Intel Xeon), summing to 12 min.", "r²SCAN+rVV10 relaxation, 4 runs (spin-polarised): from 2.3 min (8 atoms, 200 k-points, 3 steps) to 4.7 min (8 atoms, 168 k-points, 4 steps) on 16 vCPUs (Intel Xeon), summing to 14 min.", "r²SCAN+rVV10 single point with band energies, 5 runs (16 atoms, spin-polarised): from 88 s (30 k-points, bands at 9 k-points) to 4.0 min (100 k-points, bands at 115 k-points) on 16 vCPUs (Intel Xeon), summing to 13 min.", "r²SCAN+rVV10+SOC single point with band energies (16 atoms, 30 k-points, bands at 9 k-points): 13 min on 16 vCPUs (Intel Xeon).", "r²SCAN+rVV10+SOC single point with band energies, 2 runs (16 atoms, 30 k-points): 22 min (bands at 9 k-points) and 2.1 h (with a search for the band edges over many further k-points) on 4 vCPUs (Intel Xeon).", "Together these used 25 vCPU-hours."]}}